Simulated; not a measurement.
{"formula": "Li4Ca3Ge2N6", "space_group": "C2/m", "property": "Bader charges", "method": {"name": "r²SCAN, with Bader's analysis of the density", "program": "our DFT code", "known_error": "In our tests on over 100 crystals, our DFT code's and VASP's mean charges of an element differed by 0.01 e in the median, and by about 0.3 e at most, in perchlorates, where our DFT code's match a calculation with all the electrons."}, "notes": ["Sites are numbered by element in the order of the structure's list, and are given only where an element's atoms differ by 0.05 e or more.", "A Bader charge is not an oxidation state: in a salt it's usually smaller, and in an alloy it also counts how the atoms share the space.", "Our own script averages the atoms' charges, and gives any maximum of the density on a bond between two like atoms of a non-metal or metalloid to those atoms.", "The remaining notes are on the crystal's structure and ground state.", "The gap in r²SCAN is typically 20 to 30% too narrow, by our tests."], "values": {"mean_charges_e": {"Li": 0.86, "Ca": 1.47, "Ge": 1.85, "N": -1.93}, "charges_of_unlike_sites_e": {"N1": -1.85, "N2": -1.96}, "mean_basin_volumes_Å3": {"Li": 3.0, "Ca": 12.7, "Ge": 9.4, "N": 18.1}}, "structure": {"cell": {"a": 5.809, "b": 10.098, "c": 6.052, "beta": 91.64}, "sites": [["Li", "8j", 0.1392, 0.3211, 0.875], ["Ca", "2a", 0, 0, 0], ["Ca", "4h", 0, 0.1789, 0.5], ["Ge", "4i", 0.3823, 0, 0.6779], ["N", "4i", 0.2871, 0, 0.3573], ["N", "8j", 0.2183, 0.3459, 0.2031]], "relaxed_in": "r²SCAN", "starting_structure": "a calculated one from the Open Quantum Materials Database"}, "ground_state": {"method": "r²SCAN", "program": "our DFT code", "energy_above_hull_meV_per_atom": 0, "magnetic_order": "none"}, "run_times": {"this_property": ["Our DFT code, r²SCAN single point with Bader charges (15 atoms, 240 k-points): 10 s on 16 vCPUs (Intel Xeon)."]}}